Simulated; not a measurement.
{"formula": "MnV2Se2S2", "space_group": "C2/m", "property": "magnetic ground state among collinear orders", "method": {"name": "r²SCAN", "program": "dft", "known_error": "On insulators without a U in our tests, it told rightly whether a magnet has a net moment or is an antiferromagnet in 124 of 135, missed measured ordered moments by 0.4 μB on average, and gave an order to 9 of 22 that really have none. Its competing phases and elements may have used any of our builds. Put on one zero, their energies agreed within 0.13 meV per atom in nine of ten, but about one magnetic run in fifty ended in another state."}, "notes": ["The moments are spins alone, and a site's is that within a sphere whose radius is about 0.4 of its atom's shortest bond."], "caution": "Some of these results are doubtful; see the notes after them.", "structure": {"cell": {"a": 13.072, "b": 3.572, "c": 6.083, "beta": 113.93}, "sites": [["Mn", "2a", 0, 0, 0], ["V", "4i", 0.2543, 0, 0.2806], ["Se", "4i", 0.118, 0, 0.4681], ["S", "4i", 0.3564, 0, 0.0077]], "relaxed_in": "r²SCAN", "starting_structure": "a calculated one from the Open Quantum Materials Database"}, "values": {"magnetic_order": "ferrimagnetic", "kind_of_order_is_decided_in_this_method": false, "net_moment_μB_per_formula_unit": 1.0, "magnetisation_T": 0.09, "site_moments_μB": {"Mn": 4.29, "V": -1.71, "Se": 0.11, "S": 0.08}, "list_of_orders": [{"order": "spins opposed in all of the Mn–V pairs at 3.12 Å, none of the V–V pairs at 3.22 Å, all at 3.86 Å, all of the Mn–V pairs at 4.76 Å and all of the V–V pairs at 5.88 Å", "energy_meV_per_magnetic_atom": -29}, {"order": "the ground state's order (spins opposed in all of the Mn–V pairs at 3.12 Å, none of the V–V pairs at 3.22 Å, none at 3.86 Å, all of the Mn–V pairs at 4.76 Å and none of the V–V pairs at 5.88 Å)", "energy_meV_per_magnetic_atom": -29}, {"order": "parallel spins", "energy_meV_per_magnetic_atom": 0}]}, "ground_state": {"method": "r²SCAN", "program": "dft", "energy_above_hull_meV_per_atom": 37}, "notes_on_the_results": {"notes": ["By their coarse meshes of k-points, the list's energies can be several meV off.", "The magnetic order is undecided, since the lowest states are too close to rank with confidence. One of them has opposed spins and no net moment, and the values are for another. Spins are opposed in all of the Mn–V pairs at 3.06 Å and in none of the V–V pairs at 3.25 Å.", "This is the lowest state found from 18 collinear starts. The list's distances and energies, per Mn or V atom, are from rougher runs with fewer k-points, on the structure relaxed from parallel spins. With the two compared states relaxed and with the full k-points, this state lies 37 meV per Mn or V atom below parallel spins. The gap depends on the order: in r²SCAN and on the same k-points, another state, with opposed spins and no net moment, has a gap that is 0.15 eV wider. The list leaves out further states, from +0.3 up.", "Calculated moments can open a gap as narrow as this crystal's in one that is really a metal, as r²SCAN's do in TaSe₂, though a real gap may also be wider."]}}